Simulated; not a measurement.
{"formula": "AgPbAsS3", "space_group": "P2_1/c", "property": "point defect", "of": {"defect": "As vacancy"}, "method": {"name": "r²SCAN supercell at one k-point, searched from several starting structures in PBEsol, corrected for its size, and set against HSE06's band edges", "program": "VASP 6.6.1, with our DFT code for the band edges and the permittivity, and pydefect 0.10.1 for the correction"}, "notes": ["Charges from +3 to −3 were calculated, in a supercell of 48 atoms whose images lie 9.6 Å apart. There, at one mean-value k-point, away from Γ, VASP relaxed 46 defect structures with PBEsol, and then, with r²SCAN, the best at each charge that the defect held. A relaxation stops, often at its first step in the second functional, once it is predicted to gain under 4 meV more in the first or 8 meV in the second, and that gain is counted. One that runs out of steps may have up to 50 meV left. The size correction (after Kumagai and Oba) uses a static permittivity of 19 to 32 by axis.", "The remaining notes are on the crystal's structure and ground state.", "r²SCAN puts Cu's and Ag's filled d levels too high, so such a compound's gap is typically 0.6 to 1.1 eV too narrow, and can close.", "With spin–orbit coupling a gap in r²SCAN is usually too narrow, so it needn't be nearer the real one than the gap without."], "caution": "Some of these results are doubtful; see the notes after them.", "values": {"host_band_gap_eV": 2.09, "stable_charges": [2, 1, -1, -3], "transition_levels": [{"charges": "+2/+1", "above_valence_band_eV": 0.16, "below_conduction_band_eV": 1.93}, {"charges": "+1/-1", "above_valence_band_eV": 1.12, "below_conduction_band_eV": 0.97}, {"charges": "-1/-3", "above_valence_band_eV": 1.24, "below_conduction_band_eV": 0.85}], "formation_energy_with_fermi_level_at_valence_band_top_eV": {"+2": -0.17, "+1": -0.02, "0": 1.3, "-1": 2.22, "-3": 4.7}, "formation_energy_with_fermi_level_in_mid_gap_eV": 1.02, "growth_for_these_energies": {"favours_the_defect": "most", "chemical_potentials_from_elements_at_0_K_eV": {"As": -0.5}, "in_equilibrium_with": ["solid AgS₂ (structure by analogy)", "solid PbS from the Materials Project"]}, "opposite_growth": {"chemical_potentials_from_elements_at_0_K_eV": {"As": -0.01}, "in_equilibrium_with": ["solid PbS from the Materials Project", "solid As₄S₄ from the Materials Project", "solid Ag₂AsS₂ from the Materials Project"], "adds_to_formation_energy_eV": 0.5}, "unpaired_electrons": {"+2": 1, "+1": 0, "-1": 0, "-3": 0}, "capture_of_a_carrier": {"charge_before": 0, "captures": "electron", "zero_phonon_line_eV": 1.16, "relaxation_energy_eV": 0.36, "mean_phonon_energy_meV": 22, "huang_rhys_factor": 16.3, "classical_barrier_to_nonradiative_capture_eV": 0.45, "emission_peak_if_radiative_eV": 0.8, "emission_width_at_300_K_eV": 0.33}}, "structure": {"cell": {"a": 6.045, "b": 12.667, "c": 7.417, "beta": 90.12}, "sites": [["Ag", "4e", 0.1931, 0.2367, 0.3909], ["Pb", "4e", 0.2581, 0.5877, 0.3393], ["As", "4e", 0.2729, 0.5937, 0.8488], ["S", "4e", 0.0958, 0.1277, 0.6556], ["S", "4e", 0.2794, 0.0497, 0.1636], ["S", "4e", 0.381, 0.7159, 0.6434]], "relaxed_in": "r²SCAN", "starting_structure": "a measured one from the Crystallography Open Database"}, "ground_state": {"method": "r²SCAN", "program": "our DFT code", "energy_above_hull_meV_per_atom": 0, "magnetic_order": "none"}, "notes_on_the_results": {"notes": ["Aligned by the mean electrostatic potential, HSE06's valence-band top lies 0.37 eV below r²SCAN's, and its conduction-band bottom 0.14 eV above r²SCAN's, whose gap is 1.58 eV with the supercell's settings. These values leave out spin–orbit coupling, which narrows the ground state's gap by 0.20 eV. Unless it is said below, a deep level stays put while those edges move, so its depth changes by that edge's shift.", "The level (+1/−1) takes more than one electron at once (negative U), and there the charge 0 lies 0.20 eV higher. The level (−1/−3) takes more than one electron at once (negative U), and there the charge −2 lies 0.68 eV higher.", "At a charge of −3, its 3 nearest S (at first 2.27 Å away) move by up to 0.2 Å outwards and 0.1 Å inwards. At a charge of −1, one S atom nearby moves 1.7 Å towards the site, and then has 1 S at 2.09 Å. At a charge of +1, one S atom nearby moves 2.1 Å, into the empty site, and then has 2 S at 2.05 to 2.13 Å. At a charge of +2, with one unpaired electron and 63% of the atoms' spin on three S, one S atom nearby moves 2.3 Å, into the empty site, and then has 2 S at 2.02 Å.", "At a charge of 0 the defect can capture an electron from the conduction-band bottom, which frees 1.16 eV. The atoms then move, by 6.1 amu^½ Å in mass-weighted distance, and give 0.36 eV to phonons, so the emission peaks at 0.80 eV. Of that relaxation, 0.12 eV is the correction for the cell's size, mostly for the ions' polarisation beyond it. The motion and its forces are only those within the cell. By the forces that set off that motion, the phonons' mean energy is 22 meV, and so the Huang–Rhys factor is 16. That makes the band 0.21 eV wide at half its height in the cold, and 0.33 eV at 300 K. The two states' parabolas cross 0.45 eV up, which is the classical barrier to capture without light. Any error in HSE06's gap passes into these energies. This capture is at the level (0/−1), 0.92 eV above the valence-band top and 1.16 eV below the conduction-band bottom. That isn't among the levels above, since the state at a charge of 0 misses being stable by 0.20 eV where it comes nearest. In that state, with one unpaired electron and 55% of the atoms' spin on three S, one S atom nearby moves 1.8 Å towards the site, and then has 1 S at 2.06 Å. Stiff modes rule the phonons' mean energy, so the Huang–Rhys factor is a lower bound. The electron is taken from its band's edge, though by this method it first traps itself in this crystal, by perhaps 0.21 eV, which would lower the zero-phonon line by as much. In our tests in GaN, this method's emission peaks were 0.15 to 0.9 eV too low.", "At a charge of +3, +1, −1, −2 and −3 at least one starting structure didn't settle, or rearranged the whole cell, and is left out. At a charge of −1 or above, the vacancy's holes can bond the anions around it in many ways. So further starting structures brought those anions together, or moved one towards the empty site. The most promising new structures, if any, were also relaxed in r²SCAN, and count where it finds them clearly lower. A still lower one isn't ruled out. That near the valence-band top, and at so high a charge, (+2/+1) may not lie in the gap at all, given the error of the correction for the cell's size.", "These numbers aren't settled, and are only for information. With the Fermi level at the valence-band top, the formation energy came out at 0.56 eV at a charge of +3 and 4.14 eV at −2.", "With the Fermi level less than 0.09 eV above the valence-band top, or less than 0.52 eV below the conduction-band bottom, its energy is below zero, so it would form until it had pushed the Fermi level back.", "The level (+2/+1) lies inside r²SCAN's own valence band, and would leave the gap if it moved with that edge to HSE06's. Only the nearest neighbours are listed, so longer bonds may be left out.", "The remaining notes are on the crystal's structure and ground state.", "The ground state's band edges weren't searched for again with spin–orbit coupling, so its gap with that may be too wide."], "on_the_method": {"known_error": "This sort of defect wasn't checked systematically, but donors' levels deeper than 0.1 eV were 0.4 eV from measured ones on average, and anion vacancies' 0.6 eV; formation energies were 0.5 eV off for Schottky and Frenkel pairs, nearly all in halides, and a like calculation of neutral oxygen vacancies was 0.8 eV off."}}, "run_times": {"this_property": ["Our DFT code, r²SCAN single point (24 atoms, 18 k-points): 18 s on 4 vCPUs (Intel Xeon).", "Our DFT code, HSE06 single point with band energies (24 atoms, 18 k-points, bands at 3 k-points): 1.7 min on 32 vCPUs (Intel Xeon).", "Our DFT code, r²SCAN single point with band energies (24 atoms, 32 k-points, bands at 4 k-points): 9 s on 16 vCPUs (Intel Xeon).", "Our DFT code, r²SCAN DFPT Γ-point phonons, permittivity and Born charges with their ground state (24 atoms, 36 k-points, further k-points of its own for the field's response): 3.0 min on 16 vCPUs (Intel Xeon).", "pydefect, finite-size charge corrections, 51 runs: 2 to 3 s each on 4 vCPUs, summing to 1.8 min.", "Its runs, timed or not, include those on the perfect crystal, and any on an element, but not those behind its hull of competing phases."]}}